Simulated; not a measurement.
{"formula": "Mn4Fe3Ga2", "space_group": "P-1", "property": "magnetic ground state among collinear orders", "method": {"name": "r²SCAN", "program": "dft", "known_error": "On metals of V to Ni other than oxides and halides in our tests, it told rightly whether a magnet has a net moment or is an antiferromagnet in 82 of 96, made strong magnets' net moments 14% too large on average, and gave moments to 13 of 22 that have no magnetic order. Its competing phases and elements may have used any of our builds. Put on one zero, their energies agreed within 0.13 meV per atom in nine of ten, but about one magnetic run in fifty ended in another state."}, "notes": ["The moments are spins alone, and a site's is that within a sphere whose radius is about 0.4 of its atom's shortest bond.", "A label such as Mn1 counts that element's sites, in the structure's order.", "r²SCAN puts the magnetic metals Cr, Fe and Co too low in energy beside many of their compounds, so one that has been made can seem unstable, most of all where that element is among its competing phases.", "Plain r²SCAN's moments in the antiferromagnetic metals that we tested were about right where the measured ones are large, but 1 to 2 μB too high where those are about 2 μB or less. Plain r²SCAN also gives moments, small or large, to many metals that have no magnetic order.", "r²SCAN's large moments on Mn made several metals' volumes over 5% too large in our tests."], "caution": "Some of these results are doubtful; see the notes after them.", "values": {"magnetic_order": "antiferromagnetic", "kind_of_order_is_decided_in_this_method": true, "net_moment_μB_per_formula_unit": 0.0, "site_moments_μB": {"Mn1": [3.49, -3.49], "Mn2": [3.53, -3.53], "Mn3": [3.4, -3.4], "Mn4": [3.48, -3.48], "Fe1": [2.79, -2.79], "Fe2": [2.59, -2.59], "Fe3": [2.88, -2.88], "Ga1": [0.04, -0.04]}, "list_of_orders": [{"order": "the ground state's order (spins opposed in none of the Fe3–Fe3 pairs at 2.43 Å, none of the Fe3–Mn1 pairs at 2.59 Å, all of the Mn2–Mn3 pairs at 2.62 Å and half of the Fe1–Mn2 pairs at 2.65 Å)", "energy_meV_per_magnetic_atom": -53}, {"order": "spins opposed in none of the Fe3–Fe3 pairs at 2.43 Å, none of the Fe3–Mn1 pairs at 2.59 Å, none of the Mn2–Mn3 pairs at 2.62 Å and half of the Fe1–Mn2 pairs at 2.65 Å", "energy_meV_per_magnetic_atom": -25}, {"order": "spins opposed in none of the Fe3–Fe3 pairs at 2.43 Å, all of the Fe3–Mn1 pairs at 2.59 Å, all of the Mn2–Mn3 pairs at 2.62 Å and none of the Fe1–Mn2 pairs at 2.65 Å", "energy_meV_per_magnetic_atom": -9.2}, {"order": "parallel spins", "energy_meV_per_magnetic_atom": 0}, {"order": "spins opposed in all of the Fe3–Fe3 pairs at 2.43 Å, all of the Fe3–Mn1 pairs at 2.59 Å, none of the Mn2–Mn3 pairs at 2.62 Å and half of the Fe1–Mn2 pairs at 2.65 Å", "energy_meV_per_magnetic_atom": 48}, {"order": "Fe opposed to Mn (spins opposed in none of the Fe3–Fe3 pairs at 2.43 Å, all of the Fe3–Mn1 pairs at 2.59 Å, none of the Mn2–Mn3 pairs at 2.62 Å and all of the Fe1–Mn2 pairs at 2.65 Å)", "energy_meV_per_magnetic_atom": 121}]}, "structure": {"cell": {"a": 5.309, "b": 6.879, "c": 7.163, "alpha": 84.02, "beta": 76.13, "gamma": 71.33}, "sites": [["Mn", "2i", 0.0271, 0.1712, 0.0543], ["Mn", "2i", 0.187, 0.1758, 0.401], ["Mn", "2i", 0.3623, 0.1674, 0.7152], ["Mn", "2i", 0.4063, 0.5028, 0.8432], ["Fe", "2i", 0.1609, 0.8379, 0.2679], ["Fe", "2i", 0.268, 0.5113, 0.4938], ["Fe", "2i", 0.4784, 0.8448, 0.9478], ["Ga", "2i", 0.0797, 0.5106, 0.1907], ["Ga", "2i", 0.3015, 0.8364, 0.6144]], "relaxed_in": "r²SCAN", "starting_structure": "a calculated one from the Alexandria database"}, "ground_state": {"method": "r²SCAN", "program": "dft", "energy_above_hull_meV_per_atom": 83}, "notes_on_the_results": {"notes": ["By their coarse meshes of k-points, the list's energies can be several meV off.", "Spins are parallel out to 2.60 Å, and opposed in all of the Mn2–Mn3 pairs at 2.62 Å and in none of the Fe3–Mn3 pairs at 2.63 Å.", "This is the lowest state found from 65 collinear starts. The list's distances and energies, per Mn or Fe atom, are from rougher runs with fewer k-points, on one structure close to the final one. With the two compared states relaxed and with the full k-points, this state lies 5.7 meV per Mn or Fe atom below parallel spins. The list leaves out further states, from +5.6 up."]}}